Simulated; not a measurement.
{"formula": "LiCm2RuO6", "space_group": "P2_1/c", "property": "Mössbauer parameters", "of": {"nucleus": "99Ru"}, "method": {"name": "r²SCAN", "program": "dft", "known_error": "In our tests its isomer shifts missed 11 measured ones by 0.06 mm/s on average, of a range of 1.9."}, "notes": ["The parameters are for atoms at rest. Velocities are for the γ ray of 89.4 keV. The coupling is eQVzz, for the excited level's tabulated quadrupole moment Q of +231 mb (Stone, IAEA, INDC(NDS)-0833, 2021).", "The hyperfine field rests on the calculated magnetic order, leaves out its orbital and dipolar parts, which can be as large, and isn't given as a value. In our tests on two oxides, with parallel spins, it was 0.9 and 2.9 times the measured one.", "The isomer shift is against Ru metal, from the density at the nucleus by a straight line that is fitted to the measured shifts of 11 sites. Four of those are complex ions, which we calculated in salts of our own choice. We haven't compared this nucleus's calculated couplings with measured ones.", "Spin–orbit coupling is left out, which can move the gradients at and beside Cm. In our tests it moved some heavy elements' by next to nothing, and Bi's in Bi₂Se₃ by over half.", "The gradients are those of the magnetic state, whose order, uneven filling of the orbitals or slight distortion can give a site a gradient or an asymmetry that the structure's symmetry forbids.", "The gradient at Ru depends on how its open d shell is filled, which spin–orbit coupling, left out here, can change. In our tests on four salts of Fe with nearly degenerate d orbitals, the splittings were mostly 1.6 to 3 times too large.", "The remaining notes are on the crystal's structure and ground state.", "Nearly all the compounds of Cm from which the hull is built are copies of like elements' compounds, so a missing competing phase is likelier than usual.", "With spin–orbit coupling a gap in r²SCAN is usually too narrow, so it needn't be nearer the real one than the gap without.", "The magnetic orders were compared without spin–orbit coupling, which is strong on Ru, and can change which is lowest.", "r²SCAN can choose the wrong magnetic order, or give one to a crystal that really has none."], "caution": "The crystal's structure or ground state is in some doubt; see the notes after the results.", "values": {"sites": {"Ru": {"isomer_shift_mm_per_s": 0.04, "quadrupole_coupling_mm_per_s": 0.12, "Vzz_1e21_V_per_m2": 1.57, "asymmetry": 0.45, "Vzz_axis": "at 81° to its shortest bond (to O)", "contact_hyperfine_field_T": null}}}, "structure": {"cell": {"a": 5.362, "b": 5.766, "c": 9.281, "beta": 124.59}, "sites": [["Li", "2a", 0, 0, 0], ["Cm", "4e", 0.2306, 0.0748, 0.7485], ["Ru", "2d", 0.5, 0, 0.5], ["O", "4e", 0.1519, 0.1827, 0.4514], ["O", "4e", 0.2678, 0.7105, 0.4446], ["O", "4e", 0.3574, 0.0324, 0.2549]], "relaxed_in": "r²SCAN", "starting_structure": "a guess, made by putting other elements into another crystal's structure, with its cell estimated from like compounds, by learned potentials and a fit to DFT's volumes"}, "ground_state": {"method": "r²SCAN", "program": "dft", "energy_above_hull_meV_per_atom": 0, "magnetic_order": "ferrimagnetic"}, "notes_on_the_results": {"notes": ["At Ru the calculation gives a contact hyperfine field of +46.7 T, counted as positive along the crystal's net spin moment.", "By Löwdin's projections, Ru's d orbitals hold 6.03 electrons, and dxy + dx²−y² − (dxz + dyz)/2 − dz² is 0.00, with z along the axis of Vzz. These counts move charge from anions to cations, so they compare only between sites with like neighbours, and to about 0.03 electron. A positive imbalance makes Vzz more positive, but uneven p orbitals, which aren't counted, often outweigh it.", "The remaining notes are on the crystal's structure and ground state.", "Without a U, the gap in r²SCAN of a compound with moments on an open d shell can be several times too narrow."]}, "run_times": {"this_property": ["r²SCAN single point with electric field gradients (20 atoms, 168 k-points, spin-polarised): 50 s on 16 vCPUs (Intel Xeon).", "r²SCAN single point (20 atoms, 168 k-points, spin-polarised): 95 s on 16 vCPUs (Intel Xeon).", "Together these used 39 vCPU-minutes."]}}